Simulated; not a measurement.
{"material": "amorphous SiO₂/largely crystalline HfO₂ with an oxide layer of 50% Sr and 50% Zr, at 10.9×10¹⁴ cations/cm²", "family": "thinner and thicker dipole layers between amorphous silica and largely crystalline hafnia", "design": {"dopant": "Zr", "codopant": "Sr", "share": 50, "cations": 12}, "added_cations_1e14_per_cm2": {"Sr": 5.44, "Zr": 5.44}, "method": "Learned potentials made this structure. NEP89 quenched the two films, and PET-MAD relaxed them, and then, with every mass set to 25 u, melted the middle of the stack at 5000 K, held it at 3200 K for 4.5 ps, cooled it to 1400 K in 9 ps and then to 100 K, and relaxed it. r²SCAN at 500 eV (PAW, Γ point, dipole correction) then relaxed it for up to 12 steps, towards 0.12 eV/Å. Atoms tagged 0 stayed where the potentials put them, and those tagged 2 moved as one body. The undoped stacks' and crystalline oxides' values were calculated beforehand in the DFT code, with the same PAW files. A threshold shift is the vacuum step of a blank, which is the same stack with a layer of HfO₂, less this stack's. The blank's layer has as many cations as this one. What HSE06 adds to the blank is taken from a blank with eight. No cell was tested for whether bonds still join the silica to the hafnia.", "check_against_measurements": "At this dose the method failed its check. With La, Al and Y, mean shifts from the blank were 0.37 V off, where predicting no shift gives 0.29, though the three came out in the measured order. From the stack with no layer, which wasn't the check's zero, they were 0.20 V off. The measured values were interpolated or scaled from other doses, and the other elements and quantities are unchecked at this one. Measured with Sr alone, in other stacks: the most negative of five caps of unknown dose (Kirsch et al., Applied Physics Letters, 2008), whose shifts were 0.25 to 0.6 V in size (Sivasubramani et al., VLSI Symposium 2007). No measured shift was compared for Zr.", "limits": "There is no silicon channel, gate metal or fixed charge, and the layer was put at the interface by hand. The potentials have no explicit long-range electrostatics. PET-MAD's energies favour large dipoles more than r²SCAN's do, so it probably exaggerates differences between layers. The slab's free faces can set its gap. The melt's height is fixed by an assumed volume for each oxide, which the added thickness mostly repeats.", "note": "This is one small glass. Its step scatters from glass to glass by 0.6 to 1.2 V, depending on the layer, so only the mean of many is a prediction. A state's shares are as the DFT code divides it among the atoms, and another division would give other shares.", "zero_of_the_shifts": "The blank only adds HfO₂ to HfO₂, which should shift nothing, yet its vacuum step lies 0.41 ± 0.05 V from that of the stack with no layer, for an unknown cause. So the zero of these shifts is unsure by about that much, and those from the blank were mostly more negative than the measured ones.", "threshold_shift_of_all_cells_V": {"mean": -0.906, "standard_error": 0.074, "cells": 127, "mean_from_the_stack_with_no_layer": -0.501}, "r2SCAN": {"vacuum_step_hafnia_less_silica_eV": -0.46, "slab_gap_eV": 4.345, "highest_filled_state_shares": {"O": 0.95, "Si": 0.0, "Hf": 0.04, "Sr": 0.0, "Zr": 0.0}, "lowest_empty_state_shares": {"O": 0.5, "Si": 0.03, "Hf": 0.2, "Sr": 0.05, "Zr": 0.22}, "threshold_shift_V": -1.288, "largest_force_left_eV_per_angstrom": 0.086, "dopants": {"Sr": {"effective_coordination_number": 6.17, "oxygen_bond_angstrom": 2.596, "share_of_its_oxygens_on_Si": 0.29, "share_of_its_oxygens_on_Hf": 0.69}, "Zr": {"effective_coordination_number": 5.74, "oxygen_bond_angstrom": 2.096, "share_of_its_oxygens_on_Si": 0.29, "share_of_its_oxygens_on_Hf": 0.54}}, "Si_O_Si_bridges": 42, "oxygens_on_one_Si": 12, "O_O_bonds": 0}, "structure_from_the_learned_potentials": {"cell_angstrom": [10.5, 10.5, 31.0], "elements": "O Si O O O Si Si Si Si O O Si O O O O Si O O O O O O Si O Si O O O O O Si O O O O Si O O Si O O Si O Si Si O O O Si Si Si Si O Si Si O Si O O O Si Si O O O O O O O O O O Hf O O O Hf Hf Hf O O O Hf O O O O Hf Hf Hf Hf O Hf Hf O O O O O Hf Hf O O O Hf Hf Hf O O O O O O O Hf O O O O O O O Hf O O Hf Hf Hf O O Hf O O O O Hf O O O O O O Hf O O Sr O Zr Zr Zr O O Sr Zr O O Sr O O O O O Sr Sr O Sr O O O Zr O O Zr", "tags": "100111011111110000011000110101110111101010111000010100011101000001110001222211122121211111112122112221212221222211121112211212122111221122112212111111111111111111111111111111", "positions_angstrom": [[4.192, 1.081, 12.575], [4.524, 10.298, 6.146], [1.972, 4.996, 6.692], [3.197, 10.444, 10.103], [2.58, 3.185, 11.032], [0.399, 7.287, 16.056], [3.104, 3.962, 7.262], [0.632, 5.599, 11.568], [6.066, 7.777, 10.506], [0.955, 9.035, 10.334], [0.327, 5.598, 13.146], [3.298, 0.07, 13.479], [0.939, 1.24, 10.912], [7.3, 4.489, 11.161], [4.598, 0.019, 7.784], [3.506, 0.895, 5.483], [0.924, 6.164, 7.157], [7.426, 4.479, 6.539], [9.435, 8.549, 8.856], [0.294, 4.108, 10.975], [7.201, 8.565, 11.371], [1.912, 10.171, 7.087], [0.801, 6.593, 8.726], [9.848, 1.529, 6.49], [4.103, 9.287, 14.067], [7.026, 4.227, 12.754], [3.828, 8.836, 5.922], [6.435, 0.687, 11.334], [4.62, 3.964, 6.595], [0.855, 2.747, 13.15], [4.44, 4.934, 11.115], [0.128, 7.769, 9.651], [3.237, 8.404, 8.44], [4.015, 2.927, 19.924], [6.35, 5.276, 13.744], [2.154, 6.182, 11.267], [1.783, 10.335, 10.905], [7.57, 10.186, 7.739], [3.604, 6.184, 13.409], [2.565, 8.672, 6.966], [1.5, 7.666, 14.886], [9.697, 3.078, 6.897], [5.357, 1.812, 11.715], [4.725, 7.395, 11.36], [3.71, 6.2, 11.81], [2.15, 1.126, 6.366], [9.974, 0.565, 7.803], [9.91, 5.659, 6.773], [6.497, 2.114, 7.126], [3.798, 3.793, 10.17], [7.138, 0.727, 6.556], [7.661, 10.145, 11.437], [8.919, 4.444, 7.245], [8.658, 4.427, 8.863], [4.135, 9.626, 9.069], [7.256, 4.959, 9.639], [5.507, 8.972, 9.57], [1.111, 2.773, 11.555], [6.092, 4.233, 8.741], [2.118, 9.945, 12.462], [2.488, 2.455, 7.262], [8.942, 10.105, 8.621], [6.124, 3.7, 7.198], [1.508, 7.546, 6.483], [8.492, 1.073, 5.711], [6.814, 6.555, 9.713], [8.635, 0.037, 10.174], [10.187, 6.848, 10.95], [3.309, 4.565, 8.727], [6.03, 0.002, 5.61], [0.724, 1.404, 5.633], [4.843, 2.519, 10.326], [3.658, 2.73, 23.699], [5.408, 3.847, 23.981], [0.162, 5.257, 23.499], [5.402, 5.218, 25.45], [1.916, 9.116, 21.846], [7.854, 2.504, 20.202], [6.925, 5.491, 21.397], [7.161, 1.264, 25.09], [7.159, 0.007, 23.508], [6.691, 2.046, 18.444], [1.907, 10.468, 25.462], [5.364, 3.653, 18.382], [7.156, 7.981, 23.691], [0.338, 9.54, 19.476], [9.315, 0.894, 17.154], [3.645, 0.092, 18.982], [3.603, 7.905, 21.353], [2.799, 1.89, 18.64], [0.394, 0.024, 21.265], [3.703, 4.772, 21.105], [3.647, 5.258, 23.499], [0.405, 3.286, 20.669], [8.912, 3.846, 23.983], [8.905, 5.22, 25.451], [3.258, 8.023, 19.382], [0.058, 5.074, 19.721], [8.914, 10.468, 25.46], [5.409, 10.468, 25.464], [5.406, 9.098, 23.991], [3.442, 7.578, 14.875], [3.655, 0.006, 23.507], [5.329, 9.131, 21.782], [0.161, 2.731, 23.701], [3.652, 6.509, 25.084], [1.909, 3.848, 23.987], [9.24, 9.611, 17.852], [0.16, 0.008, 23.503], [0.155, 7.982, 23.694], [5.412, 2.411, 25.51], [1.901, 7.661, 25.514], [1.95, 3.824, 21.821], [7.752, 9.531, 19.146], [6.869, 0.899, 20.901], [3.66, 1.261, 25.09], [3.284, 8.476, 16.817], [9.145, 9.341, 21.848], [2.419, 6.361, 21.335], [1.911, 2.41, 25.517], [5.406, 7.658, 25.512], [8.699, 3.962, 21.65], [5.054, 6.412, 21.316], [7.154, 6.511, 25.079], [4.182, 5.269, 19.024], [7.151, 5.257, 23.495], [4.3, 6.951, 17.899], [8.907, 9.099, 23.987], [0.161, 1.259, 25.091], [9.035, 3.167, 18.581], [3.978, 2.682, 17.242], [7.302, 9.361, 21.071], [7.163, 2.732, 23.696], [8.902, 7.66, 25.511], [8.014, 9.246, 16.27], [4.329, 6.173, 16.016], [1.904, 9.099, 23.987], [3.654, 7.981, 23.7], [5.374, 3.914, 21.948], [0.371, 8.519, 17.152], [1.905, 5.219, 25.461], [8.91, 2.411, 25.517], [9.648, 1.621, 20.822], [0.154, 6.512, 25.084], [10.411, 10.207, 14.806], [1.728, 1.384, 20.669], [4.573, 3.896, 14.904], [8.483, 3.866, 13.325], [10.128, 4.023, 14.376], [0.087, 4.414, 17.745], [0.871, 1.294, 15.568], [9.537, 7.078, 15.259], [0.944, 6.053, 16.945], [4.453, 1.152, 21.504], [7.997, 2.701, 16.797], [1.226, 3.099, 18.803], [6.898, 1.298, 15.72], [10.462, 6.872, 21.324], [6.394, 4.11, 16.708], [6.02, 7.646, 17.765], [8.371, 10.207, 12.894], [7.776, 7.198, 20.995], [6.791, 4.303, 19.781], [10.315, 8.317, 13.195], [7.266, 6.359, 15.884], [2.639, 0.95, 14.643], [5.861, 10.234, 17.503], [9.077, 4.467, 16.241], [9.367, 2.112, 15.026], [5.979, 2.908, 12.761], [8.433, 0.245, 14.912], [0.948, 3.339, 15.989], [1.661, 0.642, 17.34], [2.124, 9.36, 18.261]]}, "structure_after_r2SCAN": {"cell_angstrom": [10.5, 10.5, 31.0], "elements": "O Si O O O Si Si Si Si O O Si O O O O Si O O O O O O Si O Si O O O O O Si O O O O Si O O Si O O Si O Si Si O O O Si Si Si Si O Si Si O Si O O O Si Si O O O O O O O O O O Hf O O O Hf Hf Hf O O O Hf O O O O Hf Hf Hf Hf O Hf Hf O O O O O Hf Hf O O O Hf Hf Hf O O O O O O O Hf O O O O O O O Hf O O Hf Hf Hf O O Hf O O O O Hf O O O O O O Hf O O Sr O Zr Zr Zr O O Sr Zr O O Sr O O O O O Sr Sr O Sr O O O Zr O O Zr", "tags": "100111011111110000011000110101110111101010111000010100011101000001110001222211122121211111112122112221212221222211121112211212122111221122112212111111111111111111111111111111", "positions_angstrom": [[4.222, 1.17, 12.495], [4.524, 10.298, 6.146], [1.972, 4.996, 6.692], [3.203, 10.482, 10.055], [2.641, 3.148, 10.962], [0.632, 7.33, 15.895], [3.104, 3.962, 7.262], [0.72, 5.615, 11.481], [6.097, 7.786, 10.455], [0.968, 9.059, 10.303], [0.484, 5.606, 13.062], [3.378, 0.107, 13.379], [0.936, 1.268, 10.796], [7.361, 4.528, 11.116], [4.598, 0.019, 7.784], [3.506, 0.895, 5.483], [0.924, 6.164, 7.157], [7.426, 4.479, 6.539], [9.435, 8.549, 8.856], [0.371, 4.136, 10.866], [7.24, 8.562, 11.313], [1.912, 10.171, 7.087], [0.801, 6.593, 8.726], [9.848, 1.529, 6.49], [4.245, 9.312, 13.837], [7.11, 4.279, 12.703], [3.828, 8.836, 5.922], [6.475, 0.671, 11.334], [4.62, 3.964, 6.595], [0.934, 2.747, 13.046], [4.494, 4.912, 11.075], [0.141, 7.786, 9.638], [3.237, 8.404, 8.44], [4.302, 2.995, 19.728], [6.408, 5.369, 13.618], [2.224, 6.212, 11.145], [1.789, 10.379, 10.848], [7.57, 10.186, 7.739], [3.636, 6.15, 13.327], [2.565, 8.672, 6.966], [1.694, 7.743, 14.708], [9.697, 3.078, 6.897], [5.436, 1.845, 11.674], [4.765, 7.387, 11.3], [3.76, 6.186, 11.738], [2.15, 1.126, 6.366], [9.974, 0.565, 7.803], [9.91, 5.659, 6.773], [6.497, 2.114, 7.126], [3.861, 3.775, 10.13], [7.138, 0.727, 6.556], [7.7, 10.137, 11.409], [8.919, 4.444, 7.245], [8.658, 4.427, 8.863], [4.135, 9.626, 9.069], [7.264, 4.982, 9.608], [5.519, 8.989, 9.544], [1.154, 2.786, 11.458], [6.092, 4.233, 8.741], [2.151, 10.019, 12.397], [2.488, 2.455, 7.262], [8.942, 10.105, 8.621], [6.124, 3.7, 7.198], [1.508, 7.546, 6.483], [8.492, 1.073, 5.711], [6.832, 6.576, 9.635], [8.659, 0.062, 10.152], [10.228, 6.86, 10.931], [3.309, 4.565, 8.727], [6.03, 0.002, 5.61], [0.724, 1.404, 5.633], [4.924, 2.517, 10.271], [4.009, 2.8, 23.468], [5.759, 3.916, 23.75], [0.512, 5.326, 23.268], [5.752, 5.287, 25.219], [2.251, 9.193, 21.618], [8.153, 2.57, 20.021], [7.263, 5.563, 21.166], [7.512, 1.333, 24.859], [7.51, 0.077, 23.277], [6.94, 2.113, 18.281], [2.258, 10.537, 25.231], [5.634, 3.72, 18.21], [7.507, 8.05, 23.46], [0.608, 9.576, 19.294], [9.567, 0.928, 16.973], [3.934, 0.183, 18.76], [3.939, 7.964, 21.159], [3.053, 1.978, 18.455], [0.706, 0.099, 21.066], [4.032, 4.838, 20.911], [3.998, 5.327, 23.268], [0.693, 3.37, 20.509], [9.263, 3.915, 23.753], [9.256, 5.29, 25.22], [3.551, 8.118, 19.195], [0.294, 5.154, 19.546], [9.265, 10.538, 25.229], [5.76, 10.538, 25.233], [5.757, 9.168, 23.76], [3.629, 7.63, 14.723], [4.006, 0.076, 23.276], [5.664, 9.195, 21.557], [0.512, 2.8, 23.47], [4.003, 6.578, 24.853], [2.26, 3.918, 23.756], [9.52, 9.653, 17.686], [0.511, 0.078, 23.272], [0.505, 8.052, 23.463], [5.763, 2.48, 25.279], [2.252, 7.731, 25.283], [2.28, 3.89, 21.6], [8.042, 9.579, 18.967], [7.187, 0.954, 20.693], [4.011, 1.331, 24.859], [3.508, 8.538, 16.624], [9.485, 9.401, 21.633], [2.749, 6.431, 21.116], [2.262, 2.48, 25.286], [5.757, 7.728, 25.281], [9.026, 4.019, 21.435], [5.39, 6.477, 21.106], [7.504, 6.581, 24.849], [4.483, 5.348, 18.839], [7.502, 5.326, 23.264], [4.547, 7.022, 17.721], [9.258, 9.168, 23.756], [0.511, 1.329, 24.86], [9.311, 3.179, 18.385], [4.206, 2.797, 17.06], [7.631, 9.414, 20.89], [7.514, 2.801, 23.466], [9.253, 7.73, 25.28], [8.25, 9.273, 16.136], [4.561, 6.245, 15.852], [2.255, 9.168, 23.756], [4.005, 8.051, 23.469], [5.728, 3.97, 21.714], [0.635, 8.552, 16.992], [2.256, 5.288, 25.23], [9.261, 2.481, 25.286], [9.954, 1.687, 20.629], [0.505, 6.582, 24.853], [10.576, 10.269, 14.653], [2.027, 1.453, 20.451], [4.652, 3.977, 14.814], [8.569, 3.973, 13.285], [10.272, 4.072, 14.281], [0.317, 4.48, 17.601], [0.996, 1.344, 15.483], [9.747, 7.122, 15.136], [1.211, 6.084, 16.738], [4.774, 1.205, 21.272], [8.205, 2.763, 16.631], [1.514, 3.222, 18.648], [7.087, 1.323, 15.62], [10.812, 6.999, 21.088], [6.624, 4.162, 16.519], [6.267, 7.705, 17.594], [8.471, 10.171, 12.82], [8.108, 7.271, 20.769], [7.115, 4.391, 19.548], [10.456, 8.373, 13.102], [7.46, 6.415, 15.706], [2.769, 0.934, 14.599], [6.132, 10.296, 17.412], [9.286, 4.547, 16.116], [9.508, 2.171, 14.897], [6.088, 2.939, 12.701], [8.593, 0.273, 14.806], [1.129, 3.389, 15.829], [1.854, 0.724, 17.238], [2.394, 9.437, 18.094]]}, "run_times": ["melt and quench of 2 cells with the learned potential PET-MAD, 64 runs (174 atoms): 2,868 to 5,263 s each on 4 vCPUs (AMD EPYC, Intel Xeon).", "r²SCAN relaxation, 127 runs (174 atoms): 126 to 1,047 s each on 16 vCPUs (AMD EPYC, Intel Xeon).", "HSE06 single point, 4 runs (174 atoms): 421 to 773 s each on 16 vCPUs (AMD EPYC)."]}